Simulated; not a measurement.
{"step": "Si(CH3)2(OC(CF3)(CHC(CF3)(O)))* → hfac* + Si(CH3)2*", "abbreviations": {"hfac": "hexafluoroacetylacetonate, C5HO2F6"}, "face": "Cu(111)", "about": "Part of a network of reactions for the thermal atomic layer deposition of Cu on itself. The slab was cut from the crystal at rev-vdW-DF2's lattice (a = 3.608 Å), and is 6.2 Å thick, with its lowest 50% of atoms held. In rev-vdW-DF2's tests of this slab with Cl, CO and an adatom, a finer k-mesh than the energies' moved an energy of adsorption by up to 0.02 eV (1.4%), a wider cell (where the site was the same) by 0.03 eV (2.2%), and more held layers by 0.04 eV (3.0%), where the percentages are of those energies' mean size.", "method": "Plane-wave PAW DFT in our DFT code. rev-vdW-DF2 made the structures and vibrations, from starts that learned potentials proposed, and r²SCAN+rVV10, optB88-vdW and RPBE are single points on those structures. optB88-vdW is close kin to rev-vdW-DF2, so their agreement shows little, and RPBE has no dispersion, so it binds large fragments too weakly. A star marks what is adsorbed. Each fragment is alone in its cell on a clean face, where a film that grows is crowded and rough. Energies are electronic, with no zero-point energy unless they say so. The slab is Cu100, with its lowest 50 atoms held, in a cell of 1.41 nm² by 25 Å, with a dipole correction. Its k-mesh is 2×2 shifted for structures and 3×3 shifted for energies, which are extrapolated from a Gaussian smearing of 0.2 eV. Each energy had a search for lower electronic states. rev-vdW-DF2's also tested for a magnet, and the other methods have spin only where it found one. Wavenumbers are with the slab held still, so by the reduced mass the stretch of a bond to one of its atoms is too low, by up to about half where that atom is much the lighter. Reactants and products are each at their lowest found, and apart, from runs that aren't among those timed here. Atoms count as bonded within 1.22 times the sum of their covalent radii plus 0.1 Å, and hollows of different stacking aren't told apart.", "search": "The learned potential PET-MAD began 18 scans and 40 guesses with the bonds half made, and refined the lowest, which it also tried at 24 other places. Another learned potential climbed from 32 copies of the lowest tops. DFT tried 4 of the lowest paths, and a lower one may exist. Moves between sites and conformers are taken to be faster than the step. One calculator jumped between all these structures, which is the likely cause of any warning on its trajectory's energy.", "known_errors": ["Against 15 barriers of small molecules on Ru, Rh, Ir and NiAl, derived from measurements (three are those of functionals that match molecular beams, one of them RPBE), the mean absolute error was 0.41 eV (46% of the mean size) in rev-vdW-DF2, 0.50 (55%) in r²SCAN+rVV10, 0.35 (39%) in optB88-vdW and 0.16 (18%) in RPBE. On average rev-vdW-DF2 put the 7 from the gas 0.56 eV (77%) too low, the 5 splittings on the surface 0.29 eV (31%) too low and the 3 recombinations 0.28 eV (22%) too high. In rev-vdW-DF2, 29 differences between them of over 0.2 eV (0.87 on average) were 58% off, and 86% had the right sign. So rev-vdW-DF2 missed our pass mark (0.2 eV and 25%, with differences under 50% off and 85% right in sign). RPBE met it. Trends between faces are barely tested. No measured case had a halogen, a precursor or a large ligand, or was on Mo or a silicide.", "A random 162 steps were searched again on PET-MAD alone, about three times as hard and from another seed. In rev-vdW-DF2 its top was over 0.1 eV lower (about 14% of a typical barrier) in 24, and that much higher in 11. Only 10 of the lower ones were converged saddles that lead to the products, and those were at most 0.5 eV lower.", "As a test of the program alone, VASP made r²SCAN+rVV10 single points on the same structures for 1099 steps of smaller fragments without spin. Its barriers differed from our DFT code's by a mean 0.004 eV (0.6% of their mean size), and by at most 0.03."], "outcome": "The top is a saddle that was converged on DFT's forces, with a negative curvature along its mode. DFT relaxations from its two sides gave the structures before and after it. Those could stop at 0.05 eV/Å, so either may be a shelf and no true minimum.", "top_above_the_reactants_eV": {"rev-vdW-DF2": 0.54, "r²SCAN+rVV10": 0.83, "optB88-vdW": 0.49, "RPBE": -0.22, "range": "1.05 eV, 202% of their mean size (0.34 eV without RPBE)"}, "reaction_energy_eV": {"rev-vdW-DF2": 0.61, "r²SCAN+rVV10": 0.77, "optB88-vdW": 0.62, "RPBE": -0.22, "range": "0.99 eV, 178% of their mean size (0.16 eV without RPBE)", "signs": "differ, but only by RPBE's"}, "rates": {"about": "By transition-state theory, at kT/h over the highest in free energy of the top and the two sides, with no tunnelling, diffusion or count of equivalent paths. Where two fragments meet, a constant is per site, and is to be multiplied by both coverages. The adsorbate's atoms vibrate harmonically on a rigid slab, with imaginary modes and those under 50 cm⁻¹ raised to that, which understates the entropy of what is loosely bound.", "°C": [200, 300, 400], "forward": {"rev-vdW-DF2_zero_point_change_to_the_top_eV": 0.0, "rev-vdW-DF2_prefactor_over_the_top_at_300_°C_per_s": "2.1e+14", "log10_rate_constant_per_s": {"rev-vdW-DF2": [8.5, 9.6, 10.3], "r²SCAN+rVV10": [5.4, 7.0, 8.2], "optB88-vdW": [8.4, 9.7, 10.6], "RPBE": [13.0, 13.1, 13.1], "range": [7.6, 6.1, 4.9], "range_without_RPBE": [3.1, 2.7, 2.4]}}, "backward": {"rev-vdW-DF2_zero_point_change_to_the_top_eV": 0.0, "rev-vdW-DF2_prefactor_over_the_top_at_300_°C_per_s": "1.6e+12", "log10_rate_constant_per_s": {"rev-vdW-DF2": [13.0, 12.8, 12.8], "r²SCAN+rVV10": [11.5, 11.6, 11.7], "optB88-vdW": [13.0, 13.1, 13.1], "RPBE": [8.6, 9.0, 9.3], "range": [4.4, 4.1, 3.8], "range_without_RPBE": [1.5, 1.5, 1.4]}}}, "in_rev-vdW-DF2": {"apart": {"Si(CH3)2(OC(CF3)(CHC(CF3)(O)))*": "Si to 2 Cu; C to 1 Cu (×2); O to 2 Cu", "Si(CH3)2*": "Si to 3 Cu", "hfac*": "O to 2 Cu (×2)"}, "along_the_path": {"before": {"eV_against_the_top_on_the_structures_mesh": -0.53, "parting_Si5–O10_Å": 1.76, "bonded": "Si to 2 Cu; O to 1 Cu"}, "top": {"eV_against_the_top_on_the_structures_mesh": 0.0, "parting_Si5–O10_Å": 2.68, "bonded": "Si to 3 Cu; O to 1 Cu (×2)"}, "after": {"eV_against_the_top_on_the_structures_mesh": -0.03, "parting_Si5–O10_Å": 3.2, "bonded": "Si to 3 Cu; O to 1 Cu (×2)"}}, "at_the_top": {"bonds_to_the_slab_Å": {"Si5–Cu(s)": [2.43, 2.44, 2.45], "O10–Cu(s)": [2.1], "O15–Cu(s)": [2.03]}, "own_bonds_Å": {"C1–Si5": 1.89, "Si5–C6": 1.89, "O10–C11": 1.27, "C11–C12": 1.4, "C12–C14": 1.41, "C14–O15": 1.26, "C14–C16": 1.55, "C16–F17": 1.35, "C16–F18": 1.36, "C16–F19": 1.34, "C11–C20": 1.55, "C20–F21": 1.36, "C20–F22": 1.35, "C20–F23": 1.35}, "bader_charge_e": -0.47, "bader_charges_e": {"C1": -0.71, "Si5": 1.65, "C6": -0.71, "O10": -1.15, "C11": 0.82, "C12": -0.04, "C14": 0.86, "O15": -1.13, "C16": 1.73, "F17": -0.63, "F18": -0.63, "F19": -0.63, "C20": 1.73, "F21": -0.63, "F22": -0.63, "F23": -0.63}, "work_function_eV": {"clean": 5.04, "with_it": 4.84}, "d_band_centre_of_the_bonded_atoms_when_clean_eV": -2.45, "largest_move_of_a_slab_atom_Å": 0.13, "wavenumbers_cm-1": "73i 16 21 22 27 31 40 50 52 73 86 106 114 123 126 151 157 182 198 220 233 248 274 284 310 327 417 430 486 501 545 555 628 630 644 690 696 706 713 728 742 775 812 843 911 1039 1053 1069 1119 1134 1142 1200 1209 1221 1252 1369 1378 1382 1395 1426 1511 1559 2923 2925 2996 3002 3033 3034 3133", "structure_Å": "C1 0.00 0.00 3.13; H2 0.88 -0.56 3.48; H3 -0.69 -0.71 2.66; H4 -0.49 0.46 4.00; Si5 0.63 1.34 1.96; C6 1.38 2.63 3.12; H7 2.26 2.16 3.59; H8 1.70 3.55 2.61; H9 0.66 2.88 3.91; O10 -1.72 2.61 2.21; C11 -2.28 3.21 3.18; C12 -2.04 4.50 3.65; H13 -2.59 4.82 4.53; C14 -1.10 5.39 3.10; O15 -0.36 5.24 2.10; C16 -0.97 6.78 3.79; F17 -1.33 6.76 5.09; F18 -1.78 7.67 3.16; F19 0.29 7.24 3.71; C20 -3.40 2.40 3.87; F21 -4.58 2.58 3.20; F22 -3.61 2.77 5.15; F23 -3.13 1.08 3.86; Cu(s) -0.58 0.58 -0.03; Cu(s) 1.96 0.58 0.08; Cu(s) 0.70 2.76 -0.04; Cu(s) -1.90 2.80 0.12; Cu(s) -0.60 5.01 0.09"}}, "notes": ["Whatever has over nine atoms other than H is in a wider cell than the rest. Each energy is taken against its own cell's clean slab.", "In rev-vdW-DF2, optB88-vdW, RPBE the top lies below the reactants or the products, so the barrier is only the rise to the higher of those."], "run_times": ["a search for a fragment's poses with the learned potential PET-MAD (123 atoms): 1,502 s on 16 vCPUs (AMD EPYC).", "a search for a step's saddles with the learned potential PET-MAD (123 atoms): 1,727 s on 16 vCPUs (AMD EPYC).", "rev-vdW-DF2 search for a saddle and its ends in our DFT code, with the learned potential PET-MAD choosing the steps, 2 runs (123 atoms): 691 to 6,606 s each on 16 vCPUs (Intel Xeon).", "rev-vdW-DF2 relaxation of a slab in our DFT code (100 atoms): 52 s on 16 vCPUs (AMD EPYC).", "rev-vdW-DF2 single point on a slab in our DFT code, with a search for lower electronic states, 3 runs (100 to 123 atoms): 39 to 1,184 s each on 16 vCPUs (AMD EPYC, Intel Xeon).", "r²SCAN+rVV10 single point on a slab in our DFT code, with a search for lower electronic states, 2 runs (100 to 123 atoms): 264 to 969 s each on 16 vCPUs (AMD EPYC, Intel Xeon).", "optB88-vdW single point on a slab in our DFT code, with a search for lower electronic states, 2 runs (100 to 123 atoms): 194 to 493 s each on 16 vCPUs (Intel Xeon).", "RPBE single point on a slab in our DFT code, with a search for lower electronic states, 2 runs (100 to 123 atoms): 118 to 153 s each on 16 vCPUs (Intel Xeon).", "searches for saddles and their ends with a learned potential, and not DFT (123 atoms): 35 s on one shared H100.", "rev-vdW-DF2 force constants of an adsorbate by finite differences in our DFT code, 4 runs (123 atoms): 1,285 to 5,439 s each on 16 vCPUs (AMD EPYC, Intel Xeon)."]}